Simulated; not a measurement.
{"formula": "BaY3Ru", "space_group": "Pmma", "property": "relaxed structure and formation energy", "method": {"name": "r²SCAN", "program": "dft", "known_error": "On alloys and other crystals with few anions or none in our tests, it missed measured formation enthalpies by 0.05 eV per atom and volumes by 1.5% on average. Its competing phases and elements may have used any of our builds. Put on one zero, their energies agreed within 0.13 meV per atom in nine of ten, but about one magnetic run in fifty ended in another state."}, "notes": ["A learned potential took the relaxation's first steps, and DFT finished it. No distortion of lower symmetry was looked for, except any that an order of spins or orbitals brings, so the crystal may be unstable against one.", "The hull is built from a list of measured and predicted phases of these elements, in the same method. Most of those were relaxed by a learned potential and then loosely by DFT, which in a few left the potential's cell as it was.", "In our tests the cohesive energies of 22 transition metals missed by 0.4 eV per atom on average, and a compound carries its elements' errors in proportion.", "The states at the Fermi level are averaged over about 0.1 eV.", "A label such as Y1 counts that element's sites, in the structure's order.", "The formation energy is relative to bcc Ba, hcp Y (ferromagnetic in r²SCAN, unlike the real metal; the moments lower that metal by about 40 meV per Y atom) and hcp Ru.", "Our list of phases has no other structure of this formula, so none was compared.", "r²SCAN can give a metal moments that are too large, or that the real one lacks, and can choose the wrong order."], "caution": "Some of these results are doubtful; see the notes after them.", "structure": {"cell": {"a": 6.264, "b": 7.982, "c": 6.767}, "sites": [["Ba", "2e", 0.25, 0, 0.311], ["Y", "2f", 0.25, 0.5, 0.3371], ["Y", "4k", 0.25, 0.265, 0.826], ["Ru", "2b", 0, 0.5, 0]], "relaxed_in": "r²SCAN", "before_relaxation": {"source": "a calculated one from the Open Quantum Materials Database", "space_group": "Pmma", "cell": {"a": 6.195, "b": 7.958, "c": 6.729}, "sites": [["Ba", "2e", 0.25, 0, 0.3121], ["Y", "2f", 0.25, 0.5, 0.3423], ["Y", "4k", 0.25, 0.261, 0.8245], ["Ru", "2b", 0, 0.5, 0]]}}, "values": {"formation_energy_eV_per_atom": -0.181, "energy_above_hull_meV_per_atom": 54, "cohesive_energy_eV_per_atom": 4.32, "band_gap_eV": 0.0, "states_at_fermi_level_per_eV_per_atom": 0.76, "unenhanced_sommerfeld_coefficient_mJ_per_K2_per_mol_of_atoms": 1.8, "density_g_per_cm3": 4.96, "volume_Å3_per_atom": 33.83, "magnetic_order": "ferromagnetic", "kind_of_order_is_decided_in_this_method": false, "net_moment_μB_per_formula_unit": 0.58, "dimensions_of_bonding": 3, "is_polar": false, "nearest_neighbours_Å": {"Y–Ru": 2.71, "Ba–Y": 3.89}, "neighbours": {"Ba": "10 Y at 3.89 to 4.08 Å and 2 Ba at 4.04 Å [anticuboctahedron]", "Y1": "2 Ru at 2.77 Å (69° apart), 10 Y at 3.80 to 3.93 Å and 2 Ba at 3.99 Å", "Y2": "2 Ru at 2.71 Å (71° apart), 7 Y at 3.75 to 3.93 Å and 4 Ba (2 at 3.89, 1 at 3.90 and 1 at 4.08 Å)", "Ru": "6 Y (4 at 2.71 and 2 at 2.77 Å) and 2 Ru at 3.13 Å"}, "lowest_mixture_of_other_formulas": [{"formula": "Y3Ru", "space_group": "Pnma", "share_of_atoms": 0.8, "formation_energy_eV_per_atom": -0.293, "structure_is_from": "the Materials Project"}, {"formula": "Ba", "share_of_atoms": 0.2}], "energy_above_that_mixture_meV_per_atom": 54}, "notes_on_the_results": {"notes": ["The magnetic order is undecided, since a rougher run with opposed spins, which are slight within the atomic spheres, ended near or below parallel spins and wasn't followed up."]}, "run_times": {"relaxation_and_ground_state": ["The learned potential PET-MAD, first guess at the structure, which DFT may not use (10 atoms): 11 s on 4 vCPUs (AMD EPYC).", "r²SCAN single point, 7 runs (10 atoms): from 14 s (96 k-points, light settings) to 93 s (96 k-points, spin-polarised, light settings) on 4 vCPUs, summing to 4.3 min.", "r²SCAN single point, 5 runs (spin-polarised): from 23 s to 45 s (both of those: 20 atoms, 54 k-points, light settings) on 16 vCPUs (AMD EPYC), summing to 2.6 min.", "r²SCAN relaxation, 2 runs (10 atoms, 120 k-points): 8 s (4 steps) and 33 s (spin-polarised, 6 steps) on 16 vCPUs (AMD EPYC).", "r²SCAN single point with band energies (10 atoms, 280 k-points, bands at 142 k-points, spin-polarised): 44 s on 16 vCPUs (AMD EPYC).", "Together these used 83 vCPU-minutes."]}}